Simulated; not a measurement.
{"formula": "Sr6Pd2PtN", "space_group": "P2_1/c", "property": "plasma frequency and Fermi velocity", "method": {"name": "r²SCAN", "program": "The DFT code and BoltzTraP2 26.3.1", "known_error": "In our tests on 28 metals, its plasma frequencies missed the measured ones by 13% in the median and were mostly too high, most of all in the magnets Fe and FeSn, at 1.7 and 2.6 times the measured."}, "notes": ["BoltzTraP2 interpolated the bands from 760 irreducible k-points. The sums over the Fermi surface are at 300 K, without spin–orbit coupling. The plasma frequency is Drude's, unscreened. All electrons are taken to have one mean free path λ, which isn't calculated. Correlations that make electrons heavier are left out."], "structure": {"cell": {"a": 7.173, "b": 7.868, "c": 12.569, "beta": 123.58}, "sites": [["Sr", "4e", 0.1407, 0.1684, 0.4414], ["Sr", "4e", 0.2748, 0.7042, 0.4359], ["Sr", "4e", 0.3941, 0.0447, 0.2679], ["Pd", "4e", 0.2084, 0.0955, 0.7446], ["Pt", "2a", 0, 0, 0], ["N", "2d", 0.5, 0, 0.5]], "relaxed_in": "r²SCAN", "starting_structure": "a calculated one from the Alexandria database"}, "values": {"plasma_frequency_eV": 1.95, "rms_fermi_velocity_1e5_m_per_s": 2.63, "resistivity_times_mean_free_path_1e-16_ohm_m2": 37.1, "lowest_plasma_frequency_eV": 1.82, "highest_plasma_frequency_eV": 2.1, "resistivity_times_mean_free_path_along_best_axis_1e-16_ohm_m2": 31.6, "resistivity_times_mean_free_path_along_worst_axis_1e-16_ohm_m2": 42.9}, "ground_state": {"method": "r²SCAN", "program": "dft", "energy_above_hull_meV_per_atom": 87, "magnetic_order": "none"}, "notes_on_the_results": {"notes": ["The plasma frequency is 2.10 eV at 15° from a, 1.92 along b and 1.82 at 15° from the normal to the ab plane, with a root mean square of 1.95. On their own k-mesh, these sums have 0.62 states per eV and atom at the Fermi level.", "The resistivity times λ is 31.6 × 10⁻¹⁶ Ω m² at 12° from a, 38.6 along b and 42.9 at 12° from the normal to the ab plane, with a harmonic mean of 37.1."]}, "run_times": {"this_property": ["r²SCAN single point with band energies, 7 runs (20 atoms, 90 k-points): from 34 s (bands at 44 k-points) to 2.5 min (bands at 760 k-points) on 16 vCPUs (Intel Xeon), summing to 9.8 min.", "BoltzTraP2, band interpolation and Boltzmann transport, 4 runs (20 atoms, 7 bands): from 2 s (277 irreducible k-points) to 4 s (760 irreducible k-points) on 4 vCPUs (Intel Xeon), summing to 12 s.", "Together these used 2.6 vCPU-hours."]}}